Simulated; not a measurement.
{"formula": "S", "space_group": "Cc", "property": "band gap under pressure", "method": {"name": "r²SCAN+rVV10, from cells of slightly less and more volume with the shape and atoms relaxed, at 0 K", "program": "dft", "known_error": "In our tests of r²SCAN on nine mostly stiff crystals without moments, the gap's dE/d ln V was on average 1.0 eV from the measured one and its dE/dP 7 meV per GPa, though a soft crystal's error per GPa can be many times that."}, "notes": ["Its molecules, chains or layers are only weakly bound to one another, so the modulus, and any slope per GPa, is rough.", "The remaining notes are on the crystal's structure and ground state.", "Another structure of this formula, a measured one (COD 9011362) in space group Fddd, made of separate S₈ molecules, lies 84 meV per atom below the crystal.", "The gap in r²SCAN+rVV10 is typically 20 to 30% too narrow, by our tests."], "caution": "Some of these results are doubtful; see the notes after them.", "values": {"gap_slope_with_pressure_meV_per_GPa": -45.9, "gap_slope_with_log_volume_eV": 0.3, "least_direct_gap_slope_with_log_volume_eV": 0.45, "hydrostatic_bulk_modulus_GPa": 6.6}, "measured": ["Measured on S (amorphous, glassy): bulk modulus 7.9 GPa (273 K).", "Measured on S (orthorhombic, Fddd): bulk modulus 7.61 GPa.", "Measured on S (Fddd): bulk modulus 7.61 GPa (298 K).", "Measured on S (orthorhombic, Fddd): pressure slope of the gap -74 meV/GPa (298 K, indirect gap, up to 25 GPa, optical absorption)."], "structure": {"cell": {"a": 7.655, "b": 14.708, "c": 5.772, "beta": 113.18}, "sites": [["S", "4a", 0, 0.0422, 0], ["S", "4a", 0.1168, 0.3323, 0.4725], ["S", "4a", 0.2106, 0.2004, 0.5088], ["S", "4a", 0.3294, 0.1707, 0.8895], ["S", "4a", 0.3532, 0.4411, 0.1334]], "relaxed_in": "r²SCAN+rVV10", "starting_structure": "a calculated one from the Open Quantum Materials Database"}, "ground_state": {"method": "r²SCAN+rVV10", "program": "dft", "energy_above_hull_meV_per_atom": 84, "band_gap_eV": 2.14, "magnetic_order": "none"}, "notes_on_the_results": {"notes": ["With 2% less and more volume (steps of 0.02 in ln V), and the shape and atoms relaxed, the pressure changes by +0.14 and −0.12 GPa, which is a bulk modulus of 6.6 GPa. Each 1% of volume changes a by −0.13%, b by 0.95% and c by 0.08%, and the angles too.", "The r²SCAN+rVV10 gap changes by −8 meV when squeezed and by +4 meV when stretched, so dE/d ln V is 0.30 eV and dE/dP is −45.9 meV per GPa. The two sides differ, so that slope is rough.", "The least direct gap changes by −11 meV when squeezed and by +7 meV when stretched, so its dE/d ln V is 0.45 eV and its dE/dP is −67.2 meV per GPa.", "In this method a strain lowers the structure's energy, so it is mechanically unstable, and these results are for it with its symmetry kept.", "A slope of under 1 eV in the volume is within the method's error, so even its sign is unsure."]}, "run_times": {"this_property": ["r²SCAN+rVV10 relaxation in a fixed cell, 9 runs (10 atoms, 144 k-points): from 10 s (4 steps) to 62 s (8 steps) on 16 vCPUs, summing to 4.8 min.", "r²SCAN+rVV10 single point with band energies, 3 runs (10 atoms, 36 k-points, bands at 62 k-points): 6 to 9 s each on 16 vCPUs (Intel Xeon), summing to 22 s.", "Together these used 83 vCPU-minutes."]}}